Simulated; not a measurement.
{"formula": "Rb3AgHg2F9", "space_group": "P-3m1", "property": "Bader charges", "method": {"name": "r²SCAN, with Bader's analysis of the density", "program": "our DFT code", "known_error": "In our tests on over 100 crystals, our DFT code's and VASP's mean charges of an element differed by 0.01 e in the median, and by about 0.3 e at most, in perchlorates, where our DFT code's match a calculation with all the electrons."}, "notes": ["A Bader charge is not an oxidation state: in a salt it's usually smaller, and in an alloy it also counts how the atoms share the space.", "Our own script averages the atoms' charges, and gives any maximum of the density on a bond between two like atoms of a non-metal or metalloid to those atoms.", "Electrons between the atoms, as in an electride, count as an atom's unless the density has a maximum there.", "The values leave out spin–orbit coupling.", "The remaining notes are on the crystal's structure and ground state.", "Without a U, r²SCAN can turn an insulating oxide or halide with moments into a metal.", "r²SCAN can give a metal moments that are too large, or that the real one lacks, and can choose the wrong order."], "caution": "The crystal's structure or ground state is in some doubt; see the notes after the results.", "values": {"mean_charges_e": {"Rb": 0.92, "Ag": 1.19, "Hg": 1.33, "F": -0.73}, "mean_basin_volumes_Å3": {"Rb": 26.6, "Ag": 14.7, "Hg": 17.2, "F": 15.6}}, "structure": {"cell": {"a": 6.33, "c": 7.769}, "sites": [["Rb", "1a", 0, 0, 0], ["Rb", "2d", "1/3", "2/3", 0.3374], ["Ag", "1b", 0, 0, 0.5], ["Hg", "2d", "1/3", "2/3", 0.828], ["F", "3e", 0.5, 0, 0], ["F", "6i", 0.1647, 0.8353, 0.6625]], "relaxed_in": "r²SCAN", "starting_structure": "a calculated one from the Alexandria database"}, "ground_state": {"method": "r²SCAN", "program": "our DFT code", "energy_above_hull_meV_per_atom": 21, "magnetic_order": "antiferromagnetic", "kind_of_order_is_decided_in_this_method": false}, "notes_on_the_results": {"notes": ["The remaining notes are on the crystal's structure and ground state.", "The magnetic order is undecided, since the lowest states are too close to rank with confidence.", "The Ag ions lie on a symmetry axis and, by a rough count from the net moment, may have their d level partly filled, and no run started from a Jahn–Teller distortion that alternates from ion to ion. So r²SCAN could have missed a gap that needs such a distortion, or an order of the orbitals or charges.", "The ground state's Fermi level lies about 0.2 eV below a gap of about 1.1 eV, with 2 holes between them for every 30 atoms."]}, "run_times": {"this_property": ["Our DFT code, r²SCAN single point with Bader charges (30 atoms, 243 k-points, spin-polarised): 19 s on 16 vCPUs (AMD EPYC)."]}}